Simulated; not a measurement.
{"material": "amorphous SiO₂/largely crystalline HfO₂ with an oxide layer of Cs", "family": "dipole layers between amorphous silica and largely crystalline hafnia", "design": {"dopant": "Cs", "codopant": null, "share": 50}, "added_cations_1e14_per_cm2": {"Cs": 7.26}, "method": "Learned potentials made this structure. NEP89 quenched the two films, and PET-MAD relaxed them, and then, with every mass set to 25 u, melted the middle of the stack at 5000 K, held it at 3200 K for 4.5 ps, cooled it to 1400 K in 9 ps and then to 100 K, and relaxed it. r²SCAN at 500 eV (PAW, Γ point, dipole correction) then relaxed it for up to 12 steps, towards 0.12 eV/Å. Atoms tagged 0 stayed where the potentials put them, and those tagged 2 moved as one body. The undoped stacks' and crystalline oxides' values were calculated beforehand in the DFT code, with the same PAW files. A threshold shift is the vacuum step of a blank, which is the same stack with a layer of HfO₂, less this stack's.", "check_against_measurements": "This method missed its check: for six elements, differences between mean shifts were 0.32 V off, where 0.25 was allowed and predicting no change gives 0.44. That supports a large change's direction, and not its size. The other quantities are unchecked. No measured shift was compared for Cs.", "limits": "There is no silicon channel, gate metal or fixed charge, and the layer was put at the interface by hand. The potentials have no explicit long-range electrostatics. PET-MAD's energies favour large dipoles more than r²SCAN's do, so it probably exaggerates differences between layers. The slab's free faces can set its gap. The melt's height is fixed by an assumed volume for each oxide, which the added thickness mostly repeats.", "note": "This is one small glass. Its step scatters from glass to glass by 0.6 to 1.2 V, depending on the layer, so only the mean of many is a prediction. A state's shares are as the DFT code divides it among the atoms, and another division would give other shares.", "zero_of_the_shifts": "The blank only adds HfO₂ to HfO₂, which should shift nothing, yet its vacuum step lies 0.26 ± 0.05 V from that of the stack with no layer, for an unknown cause. So the zero of these shifts is unsure by about that much, and those from the blank were mostly more negative than the measured ones.", "threshold_shift_of_all_cells_V": {"mean": -2.41, "standard_error": 0.131, "cells": 118, "mean_from_the_stack_with_no_layer": -2.133}, "r2SCAN": {"vacuum_step_hafnia_less_silica_eV": 0.04, "slab_gap_eV": 3.653, "highest_filled_state_shares": {"Si": 0.0, "O": 0.92, "Hf": 0.05, "Cs": 0.03}, "lowest_empty_state_shares": {"Si": 0.1, "O": 0.51, "Hf": 0.07, "Cs": 0.32}, "threshold_shift_V": -2.015, "largest_force_left_eV_per_angstrom": 0.043, "dopants": {"Cs": {"effective_coordination_number": 5.64, "oxygen_bond_angstrom": 3.104, "share_of_its_oxygens_on_Si": 0.61, "share_of_its_oxygens_on_Hf": 0.46}}, "Si_O_Si_bridges": 44, "oxygens_on_one_Si": 8, "O_O_bonds": 0}, "structure_from_the_learned_potentials": {"cell_angstrom": [10.5, 10.5, 31.0], "elements": "Si Si O O O Si O Si Si O O Si O O Si O O O O O O Si O O Si Si Si Si O O O Si O O O O Si O Si O O O O O Si O O O Si O O Si O Si O O Si O O O Si O Si O O O O O Si O Si O O O O Hf O Hf O Hf O O Hf O Hf Hf O O Hf O O O Hf O Hf O Hf O O O Hf O Hf O Hf Hf O Hf O O O O O O O O O O O O Hf O O O O Hf Hf O O Hf O O O Hf Hf Hf O Hf O O Hf O O O Cs O Cs O O O Cs Cs Cs Cs Cs Cs", "tags": "011011000100011110110110101111011001110111111100100100111010000011000100212111112222122221121212211111221112212111212121221212121222212221112211111111111111", "positions_angstrom": [[5.265, 9.789, 6.509], [7.514, 5.798, 9.519], [0.652, 5.687, 14.147], [4.364, 3.748, 6.914], [8.537, 5.271, 10.673], [1.029, 5.757, 12.616], [2.082, 4.79, 7.565], [4.171, 7.804, 8.523], [0.012, 1.104, 7.236], [1.204, 10.313, 14.55], [4.382, 6.175, 8.242], [0.307, 8.926, 6.245], [2.952, 1.602, 7.719], [7.856, 0.464, 11.843], [7.403, 9.577, 12.643], [7.031, 2.506, 13.283], [5.0, 6.535, 12.219], [5.263, 8.869, 7.887], [4.84, 4.116, 13.22], [7.119, 9.713, 14.181], [6.665, 4.502, 9.035], [1.434, 10.386, 13.002], [1.759, 2.923, 9.464], [0.81, 10.486, 6.348], [7.739, 2.08, 11.828], [8.231, 9.89, 6.482], [10.008, 8.399, 11.552], [5.472, 7.647, 11.107], [0.361, 4.571, 11.706], [1.8, 1.433, 12.426], [0.596, 0.721, 8.734], [7.291, 7.458, 17.921], [4.957, 2.164, 15.001], [3.448, 6.298, 5.873], [4.139, 8.991, 5.583], [6.076, 8.938, 11.851], [3.228, 0.859, 11.802], [6.61, 2.718, 10.908], [2.056, 1.378, 9.052], [0.476, 7.159, 11.94], [9.503, 8.297, 10.023], [9.118, 2.784, 11.237], [6.596, 6.923, 10.213], [2.656, 5.466, 12.346], [9.768, 4.196, 10.602], [4.542, 1.628, 12.35], [1.498, 8.148, 5.454], [10.365, 4.466, 9.041], [5.348, 2.533, 13.529], [6.758, 9.815, 5.823], [2.825, 8.132, 7.664], [5.717, 3.519, 9.888], [8.307, 6.558, 8.334], [2.994, 7.885, 6.056], [4.221, 8.005, 10.126], [3.02, 0.732, 10.191], [4.202, 5.094, 12.076], [8.932, 0.849, 6.873], [8.616, 8.444, 12.419], [9.318, 9.075, 5.555], [3.603, 5.219, 7.134], [0.397, 2.699, 7.126], [4.455, 2.186, 7.521], [5.073, 0.924, 6.684], [4.539, 4.372, 10.642], [0.321, 9.736, 11.991], [5.297, 2.321, 8.92], [10.45, 8.149, 7.663], [1.056, 3.74, 8.234], [2.979, 9.876, 12.494], [9.045, 8.014, 8.492], [8.076, 9.159, 7.914], [2.097, 5.598, 25.487], [5.929, 8.396, 17.963], [9.093, 5.598, 25.483], [9.199, 8.468, 20.054], [7.2, 6.979, 19.55], [3.835, 5.826, 21.4], [9.15, 9.716, 21.817], [7.34, 0.498, 21.426], [9.086, 2.788, 25.543], [2.092, 0.347, 25.493], [0.344, 1.639, 25.121], [0.348, 0.386, 23.537], [9.059, 3.105, 20.362], [9.1, 9.477, 24.023], [9.098, 0.349, 25.494], [0.343, 3.112, 23.734], [3.845, 6.888, 25.119], [3.759, 9.69, 19.854], [9.049, 6.967, 21.431], [5.594, 8.038, 25.546], [7.324, 5.823, 21.349], [5.59, 0.347, 25.479], [2.106, 8.378, 20.358], [7.353, 0.38, 23.536], [2.096, 4.225, 24.015], [9.07, 4.481, 21.906], [7.337, 4.354, 19.936], [0.418, 9.67, 19.871], [5.627, 3.101, 20.382], [5.537, 9.708, 21.801], [9.09, 4.223, 24.017], [7.331, 5.634, 23.537], [0.364, 5.811, 21.394], [3.839, 0.604, 21.353], [5.606, 1.718, 21.798], [5.588, 4.227, 24.019], [2.097, 2.79, 25.544], [2.1, 7.002, 21.789], [2.095, 8.04, 25.545], [0.06, 1.88, 19.719], [2.094, 9.73, 21.889], [9.065, 1.735, 21.797], [7.349, 8.358, 23.734], [2.083, 3.318, 17.977], [5.59, 5.596, 25.497], [5.614, 6.984, 21.527], [3.833, 0.378, 23.532], [8.732, 8.283, 18.04], [5.596, 9.469, 24.016], [5.588, 2.788, 25.544], [2.105, 4.503, 21.792], [3.846, 8.354, 23.726], [7.354, 9.56, 20.014], [3.84, 1.638, 25.113], [2.143, 3.253, 19.879], [3.842, 3.102, 23.718], [2.079, 1.702, 21.347], [7.344, 6.887, 25.121], [0.348, 8.358, 23.724], [0.349, 5.635, 23.532], [7.338, 3.108, 23.724], [0.324, 0.619, 21.351], [0.348, 6.891, 25.115], [2.097, 9.476, 24.017], [3.849, 5.631, 23.535], [5.499, 8.437, 20.051], [0.242, 4.4, 19.955], [3.731, 7.192, 19.807], [7.34, 1.641, 25.115], [9.1, 8.038, 25.546], [3.965, 4.433, 19.928], [7.331, 6.375, 16.762], [9.667, 8.505, 15.263], [4.062, 1.931, 19.751], [4.449, 8.754, 14.745], [0.494, 7.177, 19.791], [7.324, 1.888, 19.856], [5.608, 4.474, 21.906], [7.831, 5.544, 13.83], [4.648, 4.936, 17.106], [1.981, 3.095, 14.805], [1.861, 0.498, 17.514], [6.865, 0.647, 16.912], [10.436, 5.433, 17.297]]}, "structure_after_r2SCAN": {"cell_angstrom": [10.5, 10.5, 31.0], "elements": "Si Si O O O Si O Si Si O O Si O O Si O O O O O O Si O O Si Si Si Si O O O Si O O O O Si O Si O O O O O Si O O O Si O O Si O Si O O Si O O O Si O Si O O O O O Si O Si O O O O Hf O Hf O Hf O O Hf O Hf Hf O O Hf O O O Hf O Hf O Hf O O O Hf O Hf O Hf Hf O Hf O O O O O O O O O O O O Hf O O O O Hf Hf O O Hf O O O Hf Hf Hf O Hf O O Hf O O O Cs O Cs O O O Cs Cs Cs Cs Cs Cs", "tags": "011011000100011110110110101111011001110111111100100100111010000011000100212111112222122221121212211111221112212111212121221212121222212221112211111111111111", "positions_angstrom": [[5.265, 9.789, 6.509], [7.524, 5.788, 9.517], [0.697, 5.702, 14.113], [4.364, 3.748, 6.914], [8.545, 5.258, 10.669], [1.064, 5.748, 12.583], [2.082, 4.79, 7.565], [4.171, 7.804, 8.523], [0.012, 1.104, 7.236], [1.279, 10.18, 14.472], [4.382, 6.175, 8.242], [0.307, 8.926, 6.245], [2.952, 1.602, 7.719], [7.899, 0.434, 11.8], [7.458, 9.552, 12.614], [7.034, 2.469, 13.242], [5.028, 6.499, 12.2], [5.263, 8.869, 7.887], [4.846, 4.069, 13.207], [7.182, 9.706, 14.145], [6.665, 4.502, 9.035], [1.512, 10.308, 12.933], [1.764, 2.923, 9.46], [0.81, 10.486, 6.348], [7.769, 2.047, 11.808], [8.231, 9.89, 6.482], [10.053, 8.378, 11.52], [5.49, 7.628, 11.102], [0.379, 4.556, 11.696], [1.859, 1.37, 12.393], [0.596, 0.721, 8.734], [7.068, 7.298, 17.644], [4.929, 2.038, 14.924], [3.448, 6.298, 5.873], [4.139, 8.991, 5.583], [6.125, 8.906, 11.835], [3.283, 0.82, 11.756], [6.673, 2.68, 10.851], [2.056, 1.378, 9.052], [0.522, 7.132, 11.873], [9.508, 8.29, 10.008], [9.149, 2.768, 11.236], [6.607, 6.919, 10.192], [2.681, 5.444, 12.299], [9.778, 4.183, 10.606], [4.596, 1.607, 12.256], [1.498, 8.148, 5.454], [10.365, 4.466, 9.041], [5.354, 2.476, 13.488], [6.758, 9.815, 5.823], [2.825, 8.132, 7.664], [5.743, 3.501, 9.889], [8.307, 6.558, 8.334], [2.994, 7.885, 6.056], [4.233, 7.999, 10.125], [3.041, 0.712, 10.149], [4.224, 5.061, 12.072], [8.932, 0.849, 6.873], [8.674, 8.429, 12.399], [9.318, 9.075, 5.555], [3.603, 5.219, 7.134], [0.397, 2.699, 7.126], [4.455, 2.186, 7.521], [5.073, 0.924, 6.684], [4.564, 4.34, 10.641], [0.396, 9.706, 11.902], [5.297, 2.321, 8.92], [10.45, 8.149, 7.663], [1.056, 3.74, 8.234], [3.06, 9.824, 12.417], [9.045, 8.014, 8.492], [8.076, 9.159, 7.914], [1.849, 5.366, 25.188], [5.676, 8.191, 17.677], [8.845, 5.366, 25.184], [8.957, 8.258, 19.784], [6.993, 6.778, 19.248], [3.589, 5.601, 21.104], [8.91, 9.492, 21.512], [7.097, 0.284, 21.14], [8.838, 2.557, 25.244], [1.844, 0.116, 25.194], [0.096, 1.408, 24.822], [0.1, 0.154, 23.238], [8.82, 2.883, 20.086], [8.852, 9.245, 23.724], [8.85, 0.118, 25.196], [0.095, 2.881, 23.436], [3.597, 6.656, 24.82], [3.518, 9.462, 19.57], [8.794, 6.751, 21.15], [5.347, 7.806, 25.247], [7.08, 5.595, 21.051], [5.342, 0.116, 25.18], [1.854, 8.151, 20.071], [7.105, 0.149, 23.238], [1.848, 3.994, 23.716], [8.818, 4.259, 21.607], [7.095, 4.138, 19.628], [0.181, 9.466, 19.564], [5.375, 2.88, 20.088], [5.29, 9.483, 21.508], [8.842, 3.992, 23.718], [7.083, 5.402, 23.238], [0.104, 5.602, 21.108], [3.6, 0.38, 21.07], [5.363, 1.498, 21.5], [5.34, 3.996, 23.72], [1.849, 2.558, 25.245], [1.849, 6.778, 21.491], [1.847, 7.808, 25.246], [-0.111, 1.705, 19.467], [1.845, 9.502, 21.59], [8.833, 1.505, 21.5], [7.102, 8.127, 23.435], [1.838, 3.172, 17.723], [5.342, 5.364, 25.198], [5.372, 6.76, 21.21], [3.585, 0.147, 23.233], [8.48, 8.155, 17.756], [5.348, 9.238, 23.717], [5.34, 2.556, 25.245], [1.85, 4.28, 21.479], [3.598, 8.123, 23.427], [7.098, 9.352, 19.734], [3.592, 1.407, 24.814], [1.855, 3.031, 19.629], [3.594, 2.87, 23.419], [1.851, 1.477, 21.094], [7.096, 6.656, 24.822], [0.1, 8.127, 23.425], [0.102, 5.404, 23.233], [7.09, 2.876, 23.425], [0.099, 0.392, 21.066], [0.1, 6.66, 24.816], [1.849, 9.244, 23.718], [3.601, 5.4, 23.236], [5.252, 8.225, 19.776], [-0.022, 4.207, 19.668], [3.477, 6.961, 19.499], [7.093, 1.41, 24.816], [8.852, 7.806, 25.248], [3.726, 4.207, 19.65], [7.122, 6.233, 16.469], [9.745, 8.41, 15.225], [3.808, 1.701, 19.465], [4.539, 8.704, 14.761], [0.228, 6.966, 19.5], [7.097, 1.67, 19.576], [5.368, 4.251, 21.604], [7.788, 5.492, 13.797], [4.325, 5.049, 16.981], [1.934, 3.031, 14.768], [1.996, 0.324, 17.307], [6.854, 0.503, 16.804], [10.176, 5.216, 17.067]]}, "run_times": ["melt and quench of 2 cells with the learned potential PET-MAD, 64 runs (156 atoms): 2,062 to 5,764 s each on 4 vCPUs (AMD EPYC, Intel Xeon).", "r²SCAN relaxation, 125 runs (156 atoms): 145 to 1,074 s each on 16 vCPUs (AMD EPYC, Intel Xeon).", "HSE06 single point, 4 runs (156 atoms): 440 to 993 s each on 16 vCPUs (AMD EPYC, Intel Xeon)."]}